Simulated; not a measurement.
{"formula": "BiPO4", "space_group": "P2_1/m", "property": "band gap", "method": {"name": "HSE06, without phonons or spin–orbit coupling, but for the values that name the coupling", "program": "dft", "known_error": "In our tests on 56 compounds of Tl, Pb or Bi, HSE06 without spin–orbit coupling missed the measured gap by 0.5 eV on average, and was usually too wide."}, "notes": ["The change that spin–orbit coupling makes to the gap is from HSE06 made self-consistent with it.", "In our tests on 16 gaps under 4 eV, HSE06 with the coupling was 0.2 eV narrower than measured on average, and it can be 1 eV narrower in an ionic crystal.", "Coordinates of k are in the reciprocal axes of the conventional cell."], "caution": "The crystal's structure or ground state is in some doubt; see the notes after the results.", "structure": {"cell": {"a": 4.729, "b": 7.105, "c": 4.883, "beta": 96.7}, "sites": [["Bi", "2e", 0.1627, 0.25, 0.1398], ["P", "2e", 0.6933, 0.25, 0.6259], ["O", "2e", 0.3675, 0.25, 0.605], ["O", "2e", 0.7639, 0.25, 0.324], ["O", "4f", 0.1741, 0.5801, 0.2094]], "relaxed_in": "r²SCAN", "starting_structure": "a calculated one from the Materials Project"}, "values": {"band_gap_eV": 5.29, "gap_type": "indirect", "valence_top_at": "zone-boundary point k = (0, 0.5, 0.5)", "conduction_bottom_at": "zone-boundary point k = (0, 0, 0.5)", "least_direct_gap_eV": 5.58, "least_direct_gap_at": "zone-boundary point k = (0, 0, 0.5)", "band_gap_with_spin_orbit_eV": 4.65, "least_direct_gap_with_spin_orbit_eV": 4.76}, "measured": ["The measured optical gap is 4.2 eV, from a Tauc plot for an indirect gap, at an unstated temperature, by diffuse reflectance, on a powder, taken here to be of the form with space group P2_1/m (Pan et al., Catalysis Science & Technology, 2011).", "A measured optical gap includes the effect of vibrations, which usually narrow it, by as much as 1 eV in the widest gaps. The exciton's binding lowers it too, and only some calculations include that. It can lie above a calculated one where the gap is indirect or forbidden, or where it is read from a Tauc plot, which depends on the kind of transition that is assumed.", "Measured: band gap 4.54 eV (powder, diffuse reflectance)."], "ground_state": {"method": "r²SCAN", "program": "dft", "energy_above_hull_meV_per_atom": 0, "band_gap_eV": 4.54, "band_gap_with_spin_orbit_eV": 3.89, "magnetic_order": "none"}, "notes_on_the_results": {"notes": ["The remaining notes are on the crystal's structure and ground state.", "The crystal's relaxation moved far from the starting structure."]}, "run_times": {"this_property": ["HSE06 single point with band energies, 2 runs (12 atoms): 12 s (24 k-points, bands at 3 k-points) and 17 s (45 k-points, bands at 8 k-points) on 16 vCPUs (AMD EPYC).", "HSE06+SOC single point with band energies (12 atoms, 24 k-points, bands at 3 k-points): 65 s on 16 vCPUs (AMD EPYC).", "Together these used 25 vCPU-minutes."]}}